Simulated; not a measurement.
{"formula": "ZnCoAs2O7", "space_group": "P2_1/c", "property": "magnetic ground state among collinear orders", "method": {"name": "r²SCAN+U (U = 2.3 eV on Co)", "program": "dft", "known_error": "On oxides and halides with a U in our tests, it told rightly whether a magnet has a net moment or is an antiferromagnet in 158 of 184, missed measured ordered moments by 0.3 μB on average, and gave an order to 10 of 11 that really have none. Its competing phases and elements may have used any of our builds. Put on one zero, their energies agreed within 0.13 meV per atom in nine of ten, but about one magnetic run in fifty ended in another state."}, "notes": ["The moments are spins alone, and a site's is that within a sphere whose radius is about 0.4 of its atom's shortest bond.", "A label such as O6 counts that element's sites, in the structure's order.", "In our tests on oxides, the gap in r²SCAN with a U missed measured ones by 0.5 eV on average, and was about as often too wide as too narrow."], "caution": "Some of these results are doubtful; see the notes after them.", "structure": {"cell": {"a": 7.208, "b": 8.535, "c": 9.576, "beta": 114.49}, "sites": [["Zn", "4e", 0.2312, 0.0676, 0.1157], ["Co", "4e", 0.3047, 0.0568, 0.6706], ["As", "4e", 0.0468, 0.7384, 0.7309], ["As", "4e", 0.48, 0.7314, 0.0366], ["O", "4e", 0.0208, 0.5926, 0.6064], ["O", "4e", 0.0928, 0.59, 0.1723], ["O", "4e", 0.1486, 0.2437, 0.7168], ["O", "4e", 0.2436, 0.6735, 0.9007], ["O", "4e", 0.3615, 0.2418, 0.5518], ["O", "4e", 0.4569, 0.5977, 0.6146], ["O", "4e", 0.4786, 0.0794, 0.3428]], "relaxed_in": "r²SCAN+U (U = 2.3 eV on Co)", "starting_structure": "a calculated one from the Materials Project"}, "values": {"magnetic_order": "antiferromagnetic", "kind_of_order_is_decided_in_this_method": true, "net_moment_μB_per_formula_unit": 0.0, "site_moments_μB": {"Co": [2.57, -2.57], "O6": [0.04, -0.04], "O7": [0.03, -0.03]}, "list_of_orders": [{"order": "spins opposed in all of the Co–Co pairs at 4.36 Å, none at 4.99 Å and none at 5.21 Å", "energy_meV_per_magnetic_atom": -1.6}, {"order": "the ground state's order (spins opposed in all of the Co–Co pairs at 4.36 Å, all at 4.99 Å and all at 5.21 Å)", "energy_meV_per_magnetic_atom": -1.5}, {"order": "spins opposed in none of the Co–Co pairs at 4.36 Å, none at 4.99 Å and all at 5.21 Å", "energy_meV_per_magnetic_atom": -1.4}, {"order": "spins opposed in none of the Co–Co pairs at 4.36 Å, all at 4.99 Å and none at 5.21 Å", "energy_meV_per_magnetic_atom": -1.3}, {"order": "parallel spins", "energy_meV_per_magnetic_atom": 0}]}, "ground_state": {"method": "r²SCAN+U", "program": "dft", "energy_above_hull_meV_per_atom": 17}, "notes_on_the_results": {"notes": ["By their coarse meshes of k-points, the list's energies can be several meV off.", "Spins are opposed in all of the Co–Co pairs at 4.36 Å and in all at 4.99 Å. The spins form alternating (100) layers, 2.6 to 4.0 Å apart.", "This is the lowest state found from 14 collinear starts. The list's distances and energies, per Co, are from rougher runs with fewer k-points, on the structure relaxed from parallel spins. With the full k-points, and relaxed only where that promised a gain, this state lies 1.5 meV per Co below parallel spins. Relaxing this order promised next to no gain, so its structure is the one to which the parallel start relaxed. The order that is lowest in the list has no final run to set against this one, so the pattern of the opposed spins is in doubt. The list leaves out further states, from −0.8 up.", "The electrons with a U may settle in several states, and this is the lowest that a search found in this cell."]}}